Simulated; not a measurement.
{"formula": "RbAuS", "space_group": "Cmcm", "property": "refractive index and optical absorption", "method": {"name": "r²SCAN+rVV10 by independent particles, moved to HSE06's gap, without excitons, local fields, phonons or spin–orbit coupling", "program": "dft", "known_error": "In our tests on 54 crystals with direct gaps over 1.2 eV, it missed the refractive index measured below the gap by 3% on average, while Abbe numbers were about a quarter too high, and absorption near the edge was often only half the measured."}, "notes": ["If p, d or f levels of Au form a band edge, spin–orbit coupling mixes them, which can brighten a weak or forbidden transition, though not one that parity forbids, and can shrink the spread between polarisations.", "The onsets share the error of HSE06's gap. In our tests on 150 semiconductors to which it gave 1 to 4 eV, HSE06 missed the measured gap by 0.3 eV on average, and was up to about 1 eV too narrow in ionic ones.", "Coordinates of k are in the reciprocal axes of the conventional cell.", "The remaining notes are on the crystal's structure and ground state.", "The gap in r²SCAN+rVV10 is typically 20 to 30% too narrow, by our tests.", "With spin–orbit coupling a gap in r²SCAN+rVV10 is usually too narrow, so it needn't be nearer the real one than the gap without."], "caution": "Some of these results are doubtful; see the notes after them.", "values": {"refractive_index_at_long_wavelengths": 2.16, "electronic_permittivity": 4.67, "refractive_index_at_589_nm": 2.27, "refractive_index_at_589_nm_by_polarisation": {"along a": 2.01, "along b": 2.3, "along c": 2.46}, "birefringence_at_long_wavelengths": 0.378, "birefringence_at_589_nm": 0.45, "abbe_number": 14, "onset_of_direct_absorption_at_1_per_μm_eV": 3.42, "onset_above_band_gap_eV": 0.55, "onset_of_direct_absorption_at_10_per_μm_eV": 3.79, "direct_absorption_at_589_nm_per_μm": 0, "efficiency_of_an_ideal_solar_cell_0.5_μm_thick_by_direct_absorption_percent": 1.9}, "structure": {"cell": {"a": 6.547, "b": 8.117, "c": 6.502}, "sites": [["Rb", "4c", 0, 0.3756, 0.25], ["Au", "4a", 0, 0, 0], ["S", "4c", 0, 0.7962, 0.25]], "relaxed_in": "r²SCAN+rVV10", "starting_structure": "a measured one from the Crystallography Open Database"}, "ground_state": {"method": "r²SCAN+rVV10", "program": "dft", "energy_above_hull_meV_per_atom": 0, "magnetic_order": "none"}, "notes_on_the_results": {"notes": ["Every transition is moved up by 0.63 eV, which makes the least direct gap 3.15 eV, as in HSE06. The band gap in HSE06 is 2.88 eV, and without phonons nothing is absorbed between the two.", "The transition across r²SCAN+rVV10's least direct gap, at a point near k = (0, 0.11, 0), is weak: its Kane energy 2|p|²/m is 0.35 eV, as a mean over polarisations (1.0 along a, 0.00 along b and 0.00 along c). The first transition at that point whose mean Kane energy is 1 eV or more lies 0.48 eV higher.", "Some polarisation reaches 1 per μm at 3.16 eV, and at 3.45 eV all of them do, a spread of 0.29 eV. By axis, it is first reached at 3.16 eV along a, 3.41 eV along b and 3.45 eV along c. In between, the strongest absorption falls back to 1.3 per μm, at 3.42 eV.", "Up to 10 eV, the mean ε₂, smoothed, has peaks of 7.5 at 5.4 eV and 6.4 at 6.6 eV.", "Sunlight (AM1.5G) offers 2.6 mA/cm² above the band gap of 2.88 eV, of which a film 500 nm thick on a mirror, with no reflection at its front, absorbs 0.8 by direct transitions. With only the radiative loss of a perfect absorber with that gap, a film's efficiency would be 1.9%.", "Spin–orbit coupling, which is left out, narrows the least direct gap by 0.15 eV, and may move the onsets by as much.", "The remaining notes are on the crystal's structure and ground state.", "Learned potentials relaxed some other structures of this formula and put them higher, and DFT didn't calculate them, so one may still be lower."]}, "run_times": {"this_property": ["HSE06 single point with band energies (6 atoms, 64 k-points, bands at 2 k-points): 19 s on 16 vCPUs (AMD EPYC).", "r²SCAN+rVV10 single point with independent-particle optics, 2 runs (6 atoms, 108 k-points): 11 s (1 k-point for the optics, 14 empty bands) and 59 s (32 empty bands) on 4 vCPUs (AMD EPYC).", "Together these used 9.7 vCPU-minutes."]}}